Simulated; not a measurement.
{"formula": "La3Rh9B2As", "space_group": "P-3m1", "property": "electric field gradients and quadrupole couplings", "method": {"name": "r²SCAN", "program": "dft", "known_error": "In our tests on 74 crystals, 83 quadrupole couplings of various elements lay typically 10% from the measured ones, and within 25% four times in five, though small ones can be far off."}, "notes": ["The gradients are for atoms at rest. Vzz is the tensor's principal value of largest size. A coupling is the size of eQVzz/h, for the isotope's tabulated quadrupole moment Q (Stone, IAEA, INDC(NDS)-0833, 2021). A site's number counts its element's sites in the structure's order."], "caution": "Some of these results are doubtful; see the notes after them.", "values": {"sites": {"La1": {"Vzz_1e21_V_per_m2": -0.51, "asymmetry": 0.0, "isotope": "139La", "quadrupole_coupling_size_MHz": 2.55, "highest_NQR_line_MHz": 0.546}, "La2": {"Vzz_1e21_V_per_m2": null}, "Rh1": {"Vzz_1e21_V_per_m2": -3.56, "asymmetry": 0.06}, "Rh2": {"Vzz_1e21_V_per_m2": -1.98, "asymmetry": 0.12}, "B": {"Vzz_1e21_V_per_m2": 0.0}, "As": {"Vzz_1e21_V_per_m2": -0.49, "asymmetry": 0.0, "Vzz_axis": "along c", "isotope": "75As", "quadrupole_coupling_size_MHz": 3.7, "highest_NQR_line_MHz": 1.85}}}, "structure": {"cell": {"a": 6.177, "c": 7.559}, "sites": [["La", "1a", 0, 0, 0], ["La", "2d", "1/3", "2/3", 0.3313], ["Rh", "3e", 0.5, 0, 0], ["Rh", "6i", 0.1788, 0.8212, 0.6831], ["B", "2d", "1/3", "2/3", 0.8558], ["As", "1b", 0, 0, 0.5]], "relaxed_in": "r²SCAN", "starting_structure": "a calculated one from the Alexandria database"}, "ground_state": {"method": "r²SCAN", "program": "dft", "energy_above_hull_meV_per_atom": 43, "magnetic_order": "none"}, "notes_on_the_results": {"notes": ["In 10²¹ V/m², Vzz comes out as +0.28 (asymmetry 0.00) at La2. That isn't given as a value, since it changes much with the k-points.", "By Löwdin's projections, As's p orbital along the axis of Vzz holds 1.17 electrons, and the two across it 1.17 each on average. These counts move charge from anions to cations, so they compare only between sites with like neighbours, and to about 0.03 electron. In our tests an imbalance of under 0.2 electron followed the gradient poorly.", "At B, Vzz is under 0.005 in size, and is counted as zero.", "At La1, Rh1 and Rh2, a coarser mesh of k-points may change the gradient by up to a quarter, or by 0.04 × 10²¹ V/m² where it is small."]}, "run_times": {"this_property": ["r²SCAN single point with electric field gradients, 2 runs (15 atoms): 10 s (972 k-points) and 11 s (448 k-points) on 16 vCPUs.", "r²SCAN single point (15 atoms, 448 k-points): 28 s on 16 vCPUs (Intel Xeon).", "Together these used 13 vCPU-minutes."]}}